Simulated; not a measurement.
{"series": "A free film of monoclinic (P2₁/c) HfO2 with (001) faces, 6 layers of cations thick, at its crystal's own lattice, with n × (O added as a peroxide) on each face of the cell", "what_changes": "the number n", "about": "These values are gathered from the members' own records, and the series may have further members that aren't given here. A pair of members is compared in the methods that have both. The methods disagree on it if two put it in opposite orders, each by more than any stated margin, and it's otherwise too close to tell if one is within that margin. Signs are counted likewise. A percentage is null where the mean size is within the margin. Agreement between methods doesn't show that they're right.", "quantities": [{"quantity": "the mean surface energy of its two faces, against free O2 at 0 K, in J/m²", "methods_and_checks": ["Single points, in VASP unless another code is named, on r²SCAN+rVV10 structures that the learned potential PET-MAD searched, at 0 K with static nuclei. One-shot HSE06 is HSE06's energy and levels on r²SCAN+rVV10's orbitals, without self-consistency. It hasn't been checked against measurements. A search with twice the effort, from another seed, found a lower form, by over 0.02 J/m², in 3 of 34 films with an ending or moved ions that keep their phase. The largest gain was 0.09 J/m², or 8% of their mean surface energy. The records give the forms so found, but a film with no such start may have missed as much."], "members": [{"member": "n = 1", "r²SCAN+rVV10": 2.034, "r²SCAN": 1.844, "PBEsol": 1.679, "LDA": 1.743, "one-shot HSE06": 1.781, "HSE06": 1.774}, {"member": "n = 2", "r²SCAN+rVV10": 2.305, "r²SCAN": 2.167, "PBEsol": 1.915, "LDA": 1.848, "one-shot HSE06": 2.179, "HSE06": 2.167}], "agreement": {"margin": 0.02, "all methods": {"on_each_member's_sign": {"agree": 2, "disagree": 0}, "on_each_pair's_order": {"agree": 1, "disagree": 0}}, "r²SCAN against r²SCAN+rVV10": {"on_each_member's_sign": {"agree": 2, "disagree": 0}, "on_each_pair's_order": {"agree": 1, "disagree": 0}, "mean_difference": -0.164, "mean_absolute_difference_as_percent_of_the_mean_size": 7.6, "mean_absolute_difference_in_changes_between_members_as_percent_of_their_mean_size": 19.2}, "PBEsol against r²SCAN+rVV10": {"on_each_member's_sign": {"agree": 2, "disagree": 0}, "on_each_pair's_order": {"agree": 1, "disagree": 0}, "mean_difference": -0.372, "mean_absolute_difference_as_percent_of_the_mean_size": 17.2, "mean_absolute_difference_in_changes_between_members_as_percent_of_their_mean_size": 12.9}, "LDA against r²SCAN+rVV10": {"on_each_member's_sign": {"agree": 2, "disagree": 0}, "on_each_pair's_order": {"agree": 1, "disagree": 0}, "mean_difference": -0.374, "mean_absolute_difference_as_percent_of_the_mean_size": 17.2, "mean_absolute_difference_in_changes_between_members_as_percent_of_their_mean_size": 61.3}, "one-shot HSE06 against r²SCAN+rVV10": {"on_each_member's_sign": {"agree": 2, "disagree": 0}, "on_each_pair's_order": {"agree": 1, "disagree": 0}, "mean_difference": -0.19, "mean_absolute_difference_as_percent_of_the_mean_size": 8.7, "mean_absolute_difference_in_changes_between_members_as_percent_of_their_mean_size": 46.9}, "HSE06 against r²SCAN+rVV10": {"on_each_member's_sign": {"agree": 2, "disagree": 0}, "on_each_pair's_order": {"agree": 1, "disagree": 0}, "mean_difference": -0.199, "mean_absolute_difference_as_percent_of_the_mean_size": 9.2, "mean_absolute_difference_in_changes_between_members_as_percent_of_their_mean_size": 45.0}}}, {"quantity": "the film's energy over the compound's usual crystal, against free O2 at 0 K, in meV per cation", "methods_and_checks": ["Single points, in VASP unless another code is named, on r²SCAN+rVV10 structures that the learned potential PET-MAD searched, at 0 K with static nuclei. One-shot HSE06 is HSE06's energy and levels on r²SCAN+rVV10's orbitals, without self-consistency. It hasn't been checked against measurements. A search with twice the effort, from another seed, found a lower form, by over 0.02 J/m², in 3 of 34 films with an ending or moved ions that keep their phase. The largest gain was 0.09 J/m², or 8% of their mean surface energy. The records give the forms so found, but a film with no such start may have missed as much."], "members": [{"member": "n = 1", "r²SCAN+rVV10": 557.9, "r²SCAN": 505.8, "PBEsol": 460.4, "LDA": 478.0, "one-shot HSE06": 488.5, "HSE06": 486.5}, {"member": "n = 2", "r²SCAN+rVV10": 632.1, "r²SCAN": 594.4, "PBEsol": 525.3, "LDA": 506.9, "one-shot HSE06": 597.6, "HSE06": 594.3}], "agreement": {"margin": 3.0, "all methods": {"on_each_member's_sign": {"agree": 2, "disagree": 0}, "on_each_pair's_order": {"agree": 1, "disagree": 0}}, "r²SCAN against r²SCAN+rVV10": {"on_each_member's_sign": {"agree": 2, "disagree": 0}, "on_each_pair's_order": {"agree": 1, "disagree": 0}, "mean_difference": -44.9, "mean_absolute_difference_as_percent_of_the_mean_size": 7.5, "mean_absolute_difference_in_changes_between_members_as_percent_of_their_mean_size": 19.4}, "PBEsol against r²SCAN+rVV10": {"on_each_member's_sign": {"agree": 2, "disagree": 0}, "on_each_pair's_order": {"agree": 1, "disagree": 0}, "mean_difference": -102.0, "mean_absolute_difference_as_percent_of_the_mean_size": 17.2, "mean_absolute_difference_in_changes_between_members_as_percent_of_their_mean_size": 12.5}, "LDA against r²SCAN+rVV10": {"on_each_member's_sign": {"agree": 2, "disagree": 0}, "on_each_pair's_order": {"agree": 1, "disagree": 0}, "mean_difference": -103.0, "mean_absolute_difference_as_percent_of_the_mean_size": 17.2, "mean_absolute_difference_in_changes_between_members_as_percent_of_their_mean_size": 61.1}, "one-shot HSE06 against r²SCAN+rVV10": {"on_each_member's_sign": {"agree": 2, "disagree": 0}, "on_each_pair's_order": {"agree": 1, "disagree": 0}, "mean_difference": -51.9, "mean_absolute_difference_as_percent_of_the_mean_size": 8.7, "mean_absolute_difference_in_changes_between_members_as_percent_of_their_mean_size": 47.0}, "HSE06 against r²SCAN+rVV10": {"on_each_member's_sign": {"agree": 2, "disagree": 0}, "on_each_pair's_order": {"agree": 1, "disagree": 0}, "mean_difference": -54.6, "mean_absolute_difference_as_percent_of_the_mean_size": 9.2, "mean_absolute_difference_in_changes_between_members_as_percent_of_their_mean_size": 45.3}}}, {"quantity": "the film's gap, in eV", "methods_and_checks": ["Single points, in VASP unless another code is named, on r²SCAN+rVV10 structures that the learned potential PET-MAD searched, at 0 K with static nuclei. One-shot HSE06 is HSE06's energy and levels on r²SCAN+rVV10's orbitals, without self-consistency. The crystals' ionisation energies in HSE06, one-shot or self-consistent, against 9 from photoemission on oxides and GaN: 7% off on average (our mark is 10%), and 3 are too large in size; the changes between them are 71% off (mark 50%), and 24 of 27 go the right way. This missed our marks. A search with twice the effort, from another seed, found a lower form, by over 0.02 J/m², in 3 of 34 films with an ending or moved ions that keep their phase. The largest gain was 0.09 J/m², or 8% of their mean surface energy. The records give the forms so found, but a film with no such start may have missed as much. One-shot gaps are wider than self-consistent ones by 10% in TiO2, 32% in CeO2, and within 5% of them in our other compounds that had both."], "members": [{"member": "n = 1", "r²SCAN+rVV10": 3.64, "one-shot HSE06": 5.18, "HSE06": 5.11}, {"member": "n = 2", "r²SCAN+rVV10": 3.53, "one-shot HSE06": 4.89, "HSE06": 4.73}], "agreement": {"margin": 0.05, "all methods": {"on_each_member's_sign": {"agree": 2, "disagree": 0}, "on_each_pair's_order": {"agree": 1, "disagree": 0}}, "one-shot HSE06 against r²SCAN+rVV10": {"on_each_member's_sign": {"agree": 2, "disagree": 0}, "on_each_pair's_order": {"agree": 1, "disagree": 0}, "mean_difference": 1.45, "mean_absolute_difference_as_percent_of_the_mean_size": 40.4, "mean_absolute_difference_in_changes_between_members_as_percent_of_their_mean_size": 163.6}, "HSE06 against r²SCAN+rVV10": {"on_each_member's_sign": {"agree": 2, "disagree": 0}, "on_each_pair's_order": {"agree": 1, "disagree": 0}, "mean_difference": 1.34, "mean_absolute_difference_as_percent_of_the_mean_size": 37.2, "mean_absolute_difference_in_changes_between_members_as_percent_of_their_mean_size": 245.5}}}, {"quantity": "the crystal's ionisation energy through the film's faces, as their mean, in eV", "methods_and_checks": ["Single points, in VASP unless another code is named, on r²SCAN+rVV10 structures that the learned potential PET-MAD searched, at 0 K with static nuclei. One-shot HSE06 is HSE06's energy and levels on r²SCAN+rVV10's orbitals, without self-consistency. The crystals' ionisation energies in HSE06, one-shot or self-consistent, against 9 from photoemission on oxides and GaN: 7% off on average (our mark is 10%), and 3 are too large in size; the changes between them are 71% off (mark 50%), and 24 of 27 go the right way. This missed our marks. A search with twice the effort, from another seed, found a lower form, by over 0.02 J/m², in 3 of 34 films with an ending or moved ions that keep their phase. The largest gain was 0.09 J/m², or 8% of their mean surface energy. The records give the forms so found, but a film with no such start may have missed as much. One-shot gaps are wider than self-consistent ones by 10% in TiO2, 32% in CeO2, and within 5% of them in our other compounds that had both."], "members": [{"member": "n = 1", "r²SCAN+rVV10": 7.91, "one-shot HSE06": 8.65, "HSE06": 8.65}, {"member": "n = 2", "r²SCAN+rVV10": 8.9, "one-shot HSE06": 9.64, "HSE06": 9.71}], "agreement": {"margin": 0.05, "all methods": {"on_each_member's_sign": {"agree": 2, "disagree": 0}, "on_each_pair's_order": {"agree": 1, "disagree": 0}}, "one-shot HSE06 against r²SCAN+rVV10": {"on_each_member's_sign": {"agree": 2, "disagree": 0}, "on_each_pair's_order": {"agree": 1, "disagree": 0}, "mean_difference": 0.74, "mean_absolute_difference_as_percent_of_the_mean_size": 8.8, "mean_absolute_difference_in_changes_between_members_as_percent_of_their_mean_size": 0.0}, "HSE06 against r²SCAN+rVV10": {"on_each_member's_sign": {"agree": 2, "disagree": 0}, "on_each_pair's_order": {"agree": 1, "disagree": 0}, "mean_difference": 0.775, "mean_absolute_difference_as_percent_of_the_mean_size": 9.2, "mean_absolute_difference_in_changes_between_members_as_percent_of_their_mean_size": 7.1}}}, {"quantity": "the energy of the change from the bare film, against free O2 at 0 K, in eV for each (O added as a peroxide)", "methods_and_checks": ["Single points, in VASP unless another code is named, on r²SCAN+rVV10 structures that the learned potential PET-MAD searched, at 0 K with static nuclei. One-shot HSE06 is HSE06's energy and levels on r²SCAN+rVV10's orbitals, without self-consistency. It hasn't been checked against measurements. A search with twice the effort, from another seed, found a lower form, by over 0.02 J/m², in 3 of 34 films with an ending or moved ions that keep their phase. The largest gain was 0.09 J/m², or 8% of their mean surface energy. The records give the forms so found, but a film with no such start may have missed as much."], "members": [{"member": "n = 1", "r²SCAN+rVV10": 0.001, "r²SCAN": 0.127, "PBEsol": -0.034, "LDA": -0.403, "one-shot HSE06": 0.271, "HSE06": 0.266}, {"member": "n = 2", "r²SCAN+rVV10": 0.223, "r²SCAN": 0.329, "PBEsol": 0.178, "LDA": -0.115, "one-shot HSE06": 0.463, "HSE06": 0.456}], "agreement": {"margin": 0.03, "all methods": {"on_each_member's_sign": {"agree": 0, "disagree": 2}, "on_each_pair's_order": {"agree": 1, "disagree": 0}}, "r²SCAN against r²SCAN+rVV10": {"on_each_member's_sign": {"agree": 1, "disagree": 0, "too_close_to_tell": 1}, "on_each_pair's_order": {"agree": 1, "disagree": 0}, "mean_difference": 0.116, "mean_absolute_difference_as_percent_of_the_mean_size": 103.6, "mean_absolute_difference_in_changes_between_members_as_percent_of_their_mean_size": 9.0}, "PBEsol against r²SCAN+rVV10": {"on_each_member's_sign": {"agree": 1, "disagree": 0, "too_close_to_tell": 1}, "on_each_pair's_order": {"agree": 1, "disagree": 0}, "mean_difference": -0.04, "mean_absolute_difference_as_percent_of_the_mean_size": 35.7, "mean_absolute_difference_in_changes_between_members_as_percent_of_their_mean_size": 4.5}, "LDA against r²SCAN+rVV10": {"on_each_member's_sign": {"agree": 0, "disagree": 1, "too_close_to_tell": 1}, "on_each_pair's_order": {"agree": 1, "disagree": 0}, "mean_difference": -0.371, "mean_absolute_difference_as_percent_of_the_mean_size": 331.2, "mean_absolute_difference_in_changes_between_members_as_percent_of_their_mean_size": 29.7}, "one-shot HSE06 against r²SCAN+rVV10": {"on_each_member's_sign": {"agree": 1, "disagree": 0, "too_close_to_tell": 1}, "on_each_pair's_order": {"agree": 1, "disagree": 0}, "mean_difference": 0.255, "mean_absolute_difference_as_percent_of_the_mean_size": 227.7, "mean_absolute_difference_in_changes_between_members_as_percent_of_their_mean_size": 13.5}, "HSE06 against r²SCAN+rVV10": {"on_each_member's_sign": {"agree": 1, "disagree": 0, "too_close_to_tell": 1}, "on_each_pair's_order": {"agree": 1, "disagree": 0}, "mean_difference": 0.249, "mean_absolute_difference_as_percent_of_the_mean_size": 222.3, "mean_absolute_difference_in_changes_between_members_as_percent_of_their_mean_size": 14.4}}}, {"quantity": "the mean surface stress, in N/m", "methods_and_checks": ["Single points, in VASP unless another code is named, on r²SCAN+rVV10 structures that the learned potential PET-MAD searched, at 0 K with static nuclei. One-shot HSE06 is HSE06's energy and levels on r²SCAN+rVV10's orbitals, without self-consistency. It hasn't been checked against measurements. A search with twice the effort, from another seed, found a lower form, by over 0.02 J/m², in 3 of 34 films with an ending or moved ions that keep their phase. The largest gain was 0.09 J/m², or 8% of their mean surface energy. The records give the forms so found, but a film with no such start may have missed as much."], "members": [{"member": "n = 1", "r²SCAN+rVV10": 2.22}, {"member": "n = 2", "r²SCAN+rVV10": 0.87}]}]}